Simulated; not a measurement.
{"formula": "CaFe3Si2", "space_group": "P6/mmm", "property": "band gap", "method": {"name": "HSE06, without phonons or spin–orbit coupling", "program": "dft", "known_error": "In our tests HSE06 closed several narrow gaps, of up to 0.3 eV, and an optical one of 0.75 eV. A zero can also be false where the real crystal has a lower symmetry."}, "notes": ["The remaining notes are on the crystal's structure and ground state.", "r²SCAN puts the magnetic metals Cr, Fe and Co too low in energy beside many of their compounds, so one that has been made can seem unstable, most of all where that element is among its competing phases.", "r²SCAN can give a metal moments that are too large, or that the real one lacks, and can choose the wrong order."], "structure": {"cell": {"a": 5.15, "c": 3.812}, "sites": [["Ca", "1a", 0, 0, 0], ["Fe", "3g", 0.5, 0, 0.5], ["Si", "2c", "1/3", "2/3", 0]], "relaxed_in": "r²SCAN", "starting_structure": "a calculated one from the Alexandria database"}, "values": {"band_gap_eV": 0.0}, "ground_state": {"method": "r²SCAN", "program": "dft", "energy_above_hull_meV_per_atom": 96, "band_gap_eV": 0.0, "magnetic_order": "antiferromagnetic"}, "notes_on_the_results": {"notes": ["The remaining notes are on the crystal's structure and ground state.", "Another structure of this formula, one from Alexandria in space group P6_3/mmc, lies 80 meV per atom below the crystal."]}, "run_times": {"this_property": ["HSE06 single point with band energies (12 atoms, 108 k-points, bands at 6 k-points, spin-polarised): 2.8 min on 16 vCPUs (Intel Xeon).", "HSE06 single point (12 atoms, 108 k-points, spin-polarised): 24 s on 16 vCPUs (Intel Xeon).", "Together these used 52 vCPU-minutes."]}}